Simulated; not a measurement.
{"formula": "RbLiOsCl6", "space_group": "P312", "property": "band gap", "method": {"name": "HSE06, without phonons or spin–orbit coupling", "program": "dft", "known_error": "In our one test on a magnet of a 4d or 5d metal HSE06's gap was about 2 eV wider than the measured one, and in 44 magnetic insulators of 3d metals it missed by 0.7 eV on average."}, "notes": ["The least direct gap is taken within one spin.", "HSE06's band edges were sought on its k-mesh, at points where the ground state's bands lie at or near their edges, and where its own levels pointed to a narrower gap. So a place that symmetry doesn't fix is usually taken from those bands, and is only rough.", "Spin–orbit coupling, which is left out, may change this gap.", "Coordinates of k are in the reciprocal axes of the conventional cell.", "The remaining notes are on the crystal's structure and ground state.", "The magnetic orders were compared without spin–orbit coupling, which is strong on Os, and can change which is lowest.", "r²SCAN+rVV10 can choose the wrong magnetic order, or give one to a crystal that really has none."], "caution": "The crystal's structure or ground state is in some doubt; see the notes after the results.", "structure": {"cell": {"a": 6.305, "c": 7.25}, "sites": [["Rb", "1a", 0, 0, 0], ["Li", "1d", "1/3", "2/3", 0.5], ["Os", "1f", "2/3", "1/3", 0.5], ["Cl", "6l", 0.3756, 0.0208, 0.6871]], "relaxed_in": "r²SCAN+rVV10", "starting_structure": "a calculated one from the Alexandria database"}, "values": {"band_gap_eV": 1.52, "gap_type": "indirect", "valence_top_at": "near k = (0.33, 0.33, 0.46)", "conduction_bottom_at": "M", "least_direct_gap_eV": 1.57, "least_direct_gap_at": "L", "band_gap_with_spin_orbit_eV": null}, "ground_state": {"method": "r²SCAN+rVV10", "program": "dft", "energy_above_hull_meV_per_atom": 61, "band_gap_eV": 0.36, "band_gap_with_spin_orbit_eV": 0.26, "magnetic_order": "ferromagnetic", "kind_of_order_is_decided_in_this_method": false}, "notes_on_the_results": {"notes": ["Both edges belong to the minority spin.", "HSE06 with spin–orbit coupling isn't set up here for magnets. The change that the coupling makes in r²SCAN+rVV10 would leave a gap of 1.42 eV, but what it does to this partly filled shell there needn't hold in HSE06.", "The remaining notes are on the crystal's structure and ground state.", "The magnetic order is undecided, since the lowest states are too close to rank with confidence.", "By the formula's charges, its Os has four 5d electrons, and in an octahedron spin–orbit coupling usually leaves such an ion with no moment (J = 0). So the real crystal may well have no moments on Os, and no order of them. In our tests K₂OsBr₆ and Ba₂YIrO₆ kept their moments even with the coupling, though both are really non-magnetic (Warzanowski et al., doi:10.1103/PhysRevB.108.125120, 2023; and Hammerath et al., arXiv:1707.06027, 2017)."]}, "run_times": {"this_property": ["HSE06 single point with band energies (9 atoms, 48 k-points, bands at 4 k-points, spin-polarised): 79 s on 16 vCPUs (Intel Xeon)."]}}